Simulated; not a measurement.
{"step": "SiClN(C(CH3)(NCH3))(CH3)* → SiN(C(CH3)(NCH3))(CH3)* + Cl*", "face": "MnP-type RhSi(011)", "about": "Part of a network of reactions for the thermal atomic layer deposition of RhSi on itself. The slab was cut from the crystal at rev-vdW-DF2's lattice (a = 5.570, b = 3.107, c = 6.393 Å), and is 7.0 Å thick, with its lowest 50% of atoms held and Si outermost. In rev-vdW-DF2 it had the lowest surface energy of 38 endings of 9 low-index faces that aren't polar, each in its smallest cell, at chemical potentials midway between those of the film's equilibria with its two neighbouring solids. In rev-vdW-DF2's tests of this slab with Cl, CO and an adatom, a finer k-mesh than the energies' moved an energy of adsorption by up to 0.02 eV (1.2%), and more held layers by 0.05 eV (3.8%), where the percentages are of those energies' mean size. The film is taken to be this form of the crystal, though it may grow in another, or be amorphous.", "method": "Plane-wave PAW DFT in our DFT code. rev-vdW-DF2 made the structures and vibrations, from starts that learned potentials proposed, and r²SCAN+rVV10, optB88-vdW and RPBE are single points on those structures. optB88-vdW is close kin to rev-vdW-DF2, so their agreement shows little, and RPBE has no dispersion, so it binds large fragments too weakly. A star marks what is adsorbed. Each fragment is alone in its cell on a clean face, where a film that grows is crowded and rough. Energies are electronic, with no zero-point energy unless they say so. The slab is Rh48Si48, with its lowest 48 atoms held, in a cell of 1.58 nm² by 25 Å, with a dipole correction. Its k-mesh is 2×2 shifted for structures and 2×2 shifted for energies, which are extrapolated from a Gaussian smearing of 0.2 eV. Each energy had a search for lower electronic states. rev-vdW-DF2's also tested for a magnet, and the other methods have spin only where it found one. Wavenumbers are with the slab held still, so by the reduced mass the stretch of a bond to one of its atoms is too low, by up to about half where that atom is much the lighter. Reactants and products are each at their lowest found, and apart, from runs that aren't among those timed here. Atoms count as bonded within 1.22 times the sum of their covalent radii plus 0.1 Å, and hollows of different stacking aren't told apart.", "search": "The learned potential PET-MAD began 18 scans and 40 guesses with the bonds half made, and refined the lowest, which it also tried at 24 other places. Another learned potential climbed from 32 copies of the lowest tops. DFT tried 3 of the lowest paths, and a lower one may exist. Moves between sites and conformers are taken to be faster than the step. One calculator jumped between all these structures, which is the likely cause of any warning on its trajectory's energy.", "known_errors": ["Against 15 barriers of small molecules on Ru, Rh, Ir and NiAl, derived from measurements (three are those of functionals that match molecular beams, one of them RPBE), the mean absolute error was 0.41 eV (46% of the mean size) in rev-vdW-DF2, 0.50 (55%) in r²SCAN+rVV10, 0.35 (39%) in optB88-vdW and 0.16 (18%) in RPBE. On average rev-vdW-DF2 put the 7 from the gas 0.56 eV (77%) too low, the 5 splittings on the surface 0.29 eV (31%) too low and the 3 recombinations 0.28 eV (22%) too high. In rev-vdW-DF2, 29 differences between them of over 0.2 eV (0.87 on average) were 58% off, and 86% had the right sign. So rev-vdW-DF2 missed our pass mark (0.2 eV and 25%, with differences under 50% off and 85% right in sign). RPBE met it. Trends between faces are barely tested. No measured case had a halogen, a precursor or a large ligand, or was on Mo or a silicide.", "A random 162 steps were searched again on PET-MAD alone, about three times as hard and from another seed. In rev-vdW-DF2 its top was over 0.1 eV lower (about 14% of a typical barrier) in 24, and that much higher in 11. Only 10 of the lower ones were converged saddles that lead to the products, and those were at most 0.5 eV lower.", "As a test of the program alone, VASP made r²SCAN+rVV10 single points on the same structures for 1099 steps of smaller fragments without spin. Its barriers differed from our DFT code's by a mean 0.004 eV (0.6% of their mean size), and by at most 0.03."], "outcome": "The top is a saddle that was converged on DFT's forces, with a negative curvature along its mode. DFT relaxations from its two sides gave the structures before and after it. Those could stop at 0.05 eV/Å, so either may be a shelf and no true minimum.", "top_above_the_reactants_eV": {"rev-vdW-DF2": 0.26, "r²SCAN+rVV10": 0.33, "optB88-vdW": 0.3, "RPBE": 0.23, "range": "0.10 eV, 36% of their mean size (0.07 eV without RPBE)"}, "reaction_energy_eV": {"rev-vdW-DF2": -0.03, "r²SCAN+rVV10": 0.01, "optB88-vdW": -0.04, "RPBE": -0.38, "range": "0.39 eV, 339% of their mean size (0.05 eV without RPBE)", "signs": "too near zero to tell"}, "rates": {"about": "By transition-state theory, at kT/h over the highest in free energy of the top and the two sides, with no tunnelling, diffusion or count of equivalent paths. Where two fragments meet, a constant is per site, and is to be multiplied by both coverages. The adsorbate's atoms vibrate harmonically on a rigid slab, with imaginary modes and those under 50 cm⁻¹ raised to that, which understates the entropy of what is loosely bound.", "°C": [200, 300, 400], "forward": {"rev-vdW-DF2_zero_point_change_to_the_top_eV": -0.02, "rev-vdW-DF2_prefactor_over_the_top_at_300_°C_per_s": "1.8e+12", "log10_rate_constant_per_s": {"rev-vdW-DF2": [9.7, 10.1, 10.5], "r²SCAN+rVV10": [8.9, 9.5, 9.9], "optB88-vdW": [9.2, 9.7, 10.1], "RPBE": [9.9, 10.4, 10.7], "range": [1.0, 0.9, 0.8], "range_without_RPBE": [0.8, 0.6, 0.6]}}, "backward": {"rev-vdW-DF2_zero_point_change_to_the_top_eV": 0.0, "rev-vdW-DF2_prefactor_over_the_top_at_300_°C_per_s": "6.2e+11", "log10_rate_constant_per_s": {"rev-vdW-DF2": [8.8, 9.3, 9.7], "r²SCAN+rVV10": [8.4, 9.0, 9.4], "optB88-vdW": [8.2, 8.8, 9.3], "RPBE": [5.3, 6.4, 7.2], "range": [3.5, 2.9, 2.5], "range_without_RPBE": [0.6, 0.5, 0.4]}}}, "in_rev-vdW-DF2": {"apart": {"SiClN(C(CH3)(NCH3))(CH3)*": "N to 1 Si; Si to 2 Rh", "SiN(C(CH3)(NCH3))(CH3)*": "N to 1 Si; Si to 4 Rh and 2 Si", "Cl*": "Cl to 1 Si"}, "along_the_path": {"before": {"eV_against_the_top_on_the_structures_mesh": -0.01, "parting_Si16–Cl17_Å": 2.23, "bonded": "N to 1 Si; Si to 2 Rh and 2 Si; Cl to 1 Si"}, "top": {"eV_against_the_top_on_the_structures_mesh": 0.0, "parting_Si16–Cl17_Å": 2.34, "bonded": "N to 1 Si; Si to 3 Rh and 2 Si; Cl to 1 Si"}, "after": {"eV_against_the_top_on_the_structures_mesh": -0.19, "parting_Si16–Cl17_Å": 3.44, "bonded": "N to 1 Si; Si to 3 Rh and 2 Si; Cl to 1 Si"}}, "at_the_top": {"bonds_to_the_slab_Å": {"N5–Si(s)": [1.86], "Si16–Rh(s)": [2.33, 2.4, 2.94], "Si16–Si(s)": [2.72, 2.83], "Cl17–Si(s)": [2.47]}, "own_bonds_Å": {"C1–N5": 1.47, "N5–C6": 1.34, "C6–C7": 1.5, "C6–N11": 1.35, "N11–C12": 1.47, "N11–Si16": 1.84, "Si16–Cl17": 2.34}, "bader_charge_e": -0.11, "bader_charges_e": {"C1": 0.31, "N5": -1.39, "C6": 1.03, "C7": 0.02, "N11": -1.4, "C12": 0.32, "Si16": 1.4, "Cl17": -0.68}, "work_function_eV": {"clean": 4.84, "with_it": 3.73}, "d_band_centre_of_the_bonded_atoms_when_clean_eV": -2.07, "largest_move_of_a_slab_atom_Å": 0.25, "wavenumbers_cm-1": "28 54 71 83 88 123 152 165 184 198 212 221 258 273 315 321 384 415 449 528 566 660 843 964 1002 1025 1085 1092 1116 1144 1155 1349 1374 1382 1412 1415 1431 1443 1446 1454 1465 1513 2921 2936 2943 2990 3001 3005 3019 3033 3073", "structure_Å": "C1 0.00 0.00 2.55; H2 0.70 0.17 1.73; H3 0.08 -1.05 2.86; H4 0.29 0.66 3.38; N5 -1.36 0.32 2.08; C6 -2.39 0.24 2.92; C7 -2.19 -0.36 4.28; H8 -2.23 -1.46 4.21; H9 -1.21 -0.10 4.69; H10 -2.96 -0.04 4.98; N11 -3.62 0.65 2.56; C12 -4.78 0.16 3.31; H13 -4.66 -0.90 3.57; H14 -5.67 0.23 2.66; H15 -4.98 0.75 4.22; Si16 -3.98 1.67 1.06; Cl17 -5.36 3.08 2.32; Si(s) -1.51 0.56 0.24; Si(s) -4.52 2.48 -1.47; Rh(s) -3.87 0.20 -0.73; Rh(s) -6.43 1.28 -0.49; Rh(s) -2.36 2.72 -0.36; Si(s) -6.27 3.61 0.08"}}, "doubts": ["Some of these results are doubtful; see the notes after them."], "notes_on_the_results": {"doubts": ["On a rigid slab the saddle has no imaginary mode, so its lowest one is left out of the rates."]}, "run_times": ["a search for a fragment's poses with the learned potential PET-MAD (113 atoms): 878 s on 16 vCPUs (AMD EPYC).", "a search for a step's saddles with the learned potential PET-MAD (113 atoms): 584 s on 16 vCPUs (AMD EPYC).", "rev-vdW-DF2 search for a saddle and its ends in our DFT code, with the learned potential PET-MAD choosing the steps (113 atoms): 886 s on 16 vCPUs (AMD EPYC).", "rev-vdW-DF2 relaxation of a slab in our DFT code (96 atoms): 34 s on 16 vCPUs (AMD EPYC).", "rev-vdW-DF2 single point on a slab in our DFT code, with a search for lower electronic states, 3 runs (96 to 113 atoms): 30 to 381 s each on 16 vCPUs (AMD EPYC, Intel Xeon).", "r²SCAN+rVV10 single point on a slab in our DFT code, with a search for lower electronic states, 2 runs (96 to 113 atoms): 138 to 374 s each on 16 vCPUs (AMD EPYC, Intel Xeon).", "optB88-vdW single point on a slab in our DFT code, with a search for lower electronic states, 2 runs (96 to 113 atoms): 26 to 106 s each on 16 vCPUs (AMD EPYC, Intel Xeon).", "RPBE single point on a slab in our DFT code, with a search for lower electronic states, 2 runs (96 to 113 atoms): 19 to 56 s each on 16 vCPUs (AMD EPYC, Intel Xeon).", "searches for saddles and their ends with a learned potential, and not DFT (113 atoms): 30 s on one shared H100.", "rev-vdW-DF2 force constants of an adsorbate by finite differences in our DFT code, 3 runs (113 atoms): 612 to 1,081 s each on 16 vCPUs (AMD EPYC, Intel Xeon)."]}